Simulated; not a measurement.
{"reaction": "Hf(NMe2)4 → HfH(NMe2)3 + MeN=CH2", "what": "β-Hydride elimination from NMe2 in tetrakis(dimethylamido)hafnium (TDMAH), in the gas", "ligands": {"NMe2": "dimethylamido"}, "about": "Each species is calculated as one uncharged molecule in vacuum, in its lowest form found, whatever its form in a real solid, liquid or vapour. Molecules are chosen to fill series, and some have never been made.", "series": ["β-Hydride elimination from NMe2 in M(NMe2)4, in the gas", "β-Hydride elimination from X in Hf(NMe2)3X, in the gas", "β-Hydride elimination from X in HfX4, in the gas", "β-Hydride elimination from NMe2 in Hf(NMe2)3Z, in the gas", "β-Hydride elimination from NMe2 in Hf(NMe2)Z3, in the gas"], "method": {"program": "The DFT code, in Gaussian basis sets, with all electrons and scalar relativity (X2C).", "structures": "Shapes, conformers and spins were searched with the learned potential OrbMol-v2. The lowest few of each spin were then relaxed in PBE0-D3(BJ), which also gave the harmonic vibrations. That used x2c-TZVPPall on C and H, and the energies' basis on other atoms.", "energies": "Single points on those structures, each with a search for lower electronic states, in x2c-TZVPPall (quadruple zeta from K on) with added diffuse functions, and with no counterpoise correction. Open shells are unrestricted, and so is a singlet where that lowers it. Each species has the spin that is lowest in ωB97M-V, which is the main method. ωB97M(2) is a double hybrid.", "CCSD(T)": "On restricted Hartree–Fock orbitals, in x2c-TZVPPall, plus MP2's change on going to x2c-QZVPPall with added diffuse functions. Hf to Hg instead have cc-pwCVTZ-PP and cc-pwCVQZ-PP, with core potentials. The valence is correlated, with any shells just under it, and the rest is frozen. It isn't extrapolated to a complete basis.", "thermal_terms": "An ideal gas at 1 bar, of rigid rotors with PBE0-D3(BJ)'s unscaled harmonic vibrations. The entropy of modes under about 100 cm⁻¹ is damped by Grimme's formula. Only one conformer counts, so entropies and free energies of floppy molecules are rough. All the methods share these terms, and the spin–orbit shift.", "charges_and_bond_orders": "Intrinsic charges and spin populations come from the DFT code's own form of intrinsic atomic orbitals, and bond orders are Wiberg–Mayer indices in similar orbitals.", "spin_orbit_coupling": "Its shift is that of self-consistent two-component PBE0, in a triple-zeta basis with spin–orbit core potentials on heavy atoms. A light degenerate radical has its first-order lowering instead, and a free F, Cl or Br atom has its hydride's shift plus that lowering (an atom's from the DFT code's built-in PBE atom)."}, "check_against_measurements": "This kind of step is unchecked, as the check had no such case. On 16 measured enthalpies of reductive elimination (of H2, CH4, SiH4 or a halogen, mostly from groups 13 and 14), ωB97M-V is off by a mean of 11 kJ/mol (3.7%), and passes the marks that were set beforehand.", "check_of_the_search": "Of 139 random reactions that were searched again, with 2.5 times the effort and other random starts, 0 of 263 species and 2 of 32 saddles came out over 4 kJ/mol lower. The largest fall in a barrier was 41 kJ/mol (13%). The reaction enthalpies moved by a mean of 0.1 kJ/mol (0.04%). That leaves out 1 whose repeat hadn't ended.", "products_less_reactants": {"enthalpy_at_298_K_kJ_per_mol": {"ωB97M-V": 186.1, "PBE0-D3(BJ)": 198.2, "r²SCAN-D4": 192.2, "ωB97M(2)": 190.0, "CCSD(T)": 188.8}, "agreement": "The 5 values agree on its sign. They span 12 kJ/mol, or 6% of ωB97M-V's.", "its_parts_kJ_per_mol": {"ωB97M-V electronic energy": 203.7, "spin–orbit shift": -0.1, "PBE0-D3(BJ) zero-point energy": -16.3, "heating to 298 K": -1.2}, "PBE0-D3(BJ)_entropy_at_298_K_J_per_mol_K": 159, "ωB97M-V_Gibbs_energy_at_1_bar_kJ_per_mol": {"298 K": 139, "500 K": 104, "700 K": 68}, "D3(BJ)_dispersion's_part_of_PBE0's_value_kJ_per_mol": 17.6}, "barrier": {"path": "One step, in the reactant's spin, in which a hydrogen moves from the ligand's β carbon to the centre, through a four-membered ring. No other mechanism was searched, and one may be faster.", "search": "It's the lowest found in 40 tries with the learned potential OrbMol-v2, refined in PBE0-D3(BJ). It was followed downhill to both sides in PBE0-D3(BJ) too.", "check_against_measurements": "This reaction counts as unchecked, as the check had too few cases like it. A check on 9 measured activation energies (of β-hydride elimination from alkyls of B, Al and Ga, and of the decay of SiH4, Si2H6 and GeH4) missed its marks, as only 5 gave a saddle in PBE0. With ωB97M-V added for such saddles, 9 of the same cases give one, and ωB97M-V is off by a mean of 10 kJ/mol (6.3%), and most on Si2H6, whose saddle lies under its products. Its changes between like molecules are 83% off, and too few are clear for a verdict.", "notes": ["In enthalpy the saddle lies below the separate products, so parting those takes more than this barrier."], "from_the_separate_reactants_to_the_saddle_without_tunnelling": {"enthalpy_at_298_K_kJ_per_mol": {"ωB97M-V": 171.1, "PBE0-D3(BJ)": 180.9, "r²SCAN-D4": 170.4, "ωB97M(2)": 173.3, "CCSD(T)": 173.1}, "agreement": "The 5 values agree on its sign. They span 11 kJ/mol, or 6% of ωB97M-V's.", "its_parts_kJ_per_mol": {"ωB97M-V electronic energy": 185.6, "spin–orbit shift": 0.2, "PBE0-D3(BJ) zero-point energy": -11.7, "heating to 298 K": -2.9}, "PBE0-D3(BJ)_entropy_at_298_K_J_per_mol_K": -18, "ωB97M-V_Gibbs_energy_at_1_bar_kJ_per_mol": {"298 K": 177, "500 K": 179, "700 K": 180}, "D3(BJ)_dispersion's_part_of_PBE0's_value_kJ_per_mol": -4.5}, "saddle_in_PBE0-D3(BJ)": {"imaginary_wavenumber_cm⁻¹": 119, "breaking": [{"bond": "C–H", "length_Å": 2.121, "order": 0.14}, {"bond": "Hf–N", "length_Å": 2.465, "order": 0.26}], "forming": [{"bond": "Hf–H", "length_Å": 1.937, "order": 0.59}], "moving_hydrogen's_intrinsic_charge_e": -0.35, "centre's_intrinsic_charge_e": 1.28, "atoms_Å": "Hf 0.000 0.000 0.000; C 1.596 -1.269 2.338; N 0.386 -0.605 1.914; C -0.557 -0.534 3.006; H 2.307 -1.353 1.516; H 1.389 -2.285 2.705; H 2.087 -0.726 3.159; H -0.157 0.050 3.848; H -0.791 -1.535 3.398; H -1.488 -0.062 2.691; C -2.667 -1.634 -0.384; N -1.610 -0.825 -0.923; C -1.794 -0.509 -2.315; H -3.649 -1.143 -0.474; H -2.495 -1.839 0.675; H -2.745 -2.601 -0.901; H -1.832 -1.413 -2.940; H -2.723 0.053 -2.498; H -0.964 0.104 -2.690; C -0.595 2.471 1.034; N -1.581 1.665 0.898; C -2.633 2.083 -0.008; H -0.563 3.467 0.588; H 0.196 2.220 1.737; H 0.689 1.743 -0.489; H -3.486 1.414 0.087; H -2.290 2.044 -1.049; H -2.957 3.106 0.202; C 2.874 -0.396 -0.940; N 1.519 -0.884 -1.034; C 1.429 -1.983 -1.961; H 3.564 -1.176 -0.583; H 3.250 -0.051 -1.914; H 2.941 0.450 -0.252; H 1.754 -1.693 -2.972; H 2.067 -2.824 -1.650; H 0.404 -2.351 -2.025"}}, "rates": {"method": "Transition-state theory for this one path, with no tunnelling or recrossing. It's capped where the step or its reverse would outrun the collisions of hard spheres 5 Å across. It's the forward rate alone, in the high-pressure limit, so a small molecule at a reactor's pressure can be far slower, and a surface far faster. The rates aren't checked against measurements, and an error of 10 kJ/mol changes one 8-fold at 300 °C. The methods share their entropies, whose error can be tenfold too, and isn't in the spread.", "200 °C": {"log10_of_the_rate_per_s": {"ωB97M-V": -6.7, "PBE0-D3(BJ)": -7.8, "r²SCAN-D4": -6.6, "ωB97M(2)": -7.0, "CCSD(T)": -6.9}, "spread_across_methods_in_powers_of_ten": 1.2, "in_ωB97M-V": {"set_by": "the saddle", "ΔH_kJ_per_mol": 171, "log10_of_the_prefactor_of_exp(−ΔH/RT)_per_s": 12.1}}, "300 °C": {"log10_of_the_rate_per_s": {"ωB97M-V": -3.3, "PBE0-D3(BJ)": -4.2, "r²SCAN-D4": -3.2, "ωB97M(2)": -3.5, "CCSD(T)": -3.5}, "spread_across_methods_in_powers_of_ten": 1.0, "in_ωB97M-V": {"set_by": "the saddle", "ΔH_kJ_per_mol": 171, "log10_of_the_prefactor_of_exp(−ΔH/RT)_per_s": 12.3}}, "400 °C": {"log10_of_the_rate_per_s": {"ωB97M-V": -0.8, "PBE0-D3(BJ)": -1.6, "r²SCAN-D4": -0.8, "ωB97M(2)": -1.0, "CCSD(T)": -1.0}, "spread_across_methods_in_powers_of_ten": 0.8, "in_ωB97M-V": {"set_by": "the saddle", "ΔH_kJ_per_mol": 171, "log10_of_the_prefactor_of_exp(−ΔH/RT)_per_s": 12.4}}}, "species": [{"species": "Hf(NMe2)4", "name": "tetrakis(dimethylamido)hafnium (TDMAH)", "formula": "C8H24HfN4", "spin": "singlet", "starts_relaxed": {"by the learned potential": 32, "by DFT, until clearly higher": 2}, "in_PBE0-D3(BJ)": {"bonds_to_the_centre": [{"ligand": "NMe2", "count": 4, "distances_Å": {"Hf–N": 2.037}, "bond_order": 0.95, "relaxed_force_constant_N_per_m": 295, "ligand's_intrinsic_charge_e": -0.35}], "angles_degrees": {"N–Hf–N": [109, 110]}, "centre's_charge_e": {"intrinsic": 1.38, "Bader": 2.45}, "dipole_moment_D": 0.01, "highest_filled_level_eV": -5.77, "orbital_gap_eV": 5.47, "zero_point_energy_kJ_per_mol": 851.6, "entropy_at_298_K_J_per_mol_K": 632, "strongest_harmonic_infrared_bands_[cm⁻¹,km/mol]": [[989, 544], [1214, 177], [1290, 211], [2962, 997], [2994, 418]], "atoms_Å": "Hf 0.000 0.000 0.000; C -2.978 0.730 -0.700; N -1.653 0.371 -1.131; C -1.562 0.243 -2.564; H -3.298 1.694 -1.122; H -3.725 -0.018 -1.006; H -3.022 0.812 0.388; H -2.258 -0.514 -2.956; H -0.553 -0.059 -2.868; H -1.789 1.190 -3.077; C 2.290 -1.946 -0.928; N 0.897 -1.706 -0.658; C 0.079 -2.859 -0.944; H 2.461 -2.215 -1.982; H 2.885 -1.056 -0.715; H 2.688 -2.770 -0.318; H -0.980 -2.644 -0.759; H 0.353 -3.722 -0.319; H 0.166 -3.176 -1.994; C 2.376 1.677 0.791; N 1.301 1.558 -0.163; C 1.300 2.635 -1.117; H 2.343 0.863 1.524; H 2.324 2.622 1.354; H 3.363 1.642 0.306; H 0.472 2.526 -1.822; H 1.192 3.615 -0.628; H 2.233 2.668 -1.699; C -0.897 0.944 2.714; N -0.543 -0.226 1.950; C -0.604 -1.430 2.736; H -0.818 1.850 2.104; H -1.929 0.893 3.092; H -0.238 1.082 3.585; H -0.325 -2.298 2.136; H 0.078 -1.389 3.599; H -1.614 -1.607 3.134"}}, {"species": "HfH(NMe2)3", "name": "tris(dimethylamido)hydridohafnium", "formula": "C6H19HfN3", "spin": "singlet", "starts_relaxed": {"by the learned potential": 32, "by DFT, until clearly higher": 1}, "in_PBE0-D3(BJ)": {"bonds_to_the_centre": [{"ligand": "H", "count": 1, "distances_Å": {"Hf–H": 1.872}, "bond_order": 0.78, "relaxed_force_constant_N_per_m": 151, "ligand's_intrinsic_charge_e": -0.39}, {"ligand": "NMe2", "count": 3, "distances_Å": {"Hf–N": 2.015}, "bond_order": 1.02, "relaxed_force_constant_N_per_m": 317, "ligand's_intrinsic_charge_e": -0.29}], "angles_degrees": {"H–Hf–N": [107, 108], "N–Hf–N": [111, 112]}, "centre's_charge_e": {"intrinsic": 1.27, "Bader": 2.35}, "dipole_moment_D": 2.06, "highest_filled_level_eV": -6.21, "orbital_gap_eV": 5.93, "zero_point_energy_kJ_per_mol": 656.1, "entropy_at_298_K_J_per_mol_K": 531, "strongest_harmonic_infrared_bands_[cm⁻¹,km/mol]": [[561, 232], [981, 352], [1633, 328], [2972, 527], [3013, 228]], "atoms_Å": "Hf 0.000 0.000 0.000; H -0.229 1.854 0.106; C -0.241 -0.043 -2.903; N 0.678 -0.415 -1.851; C 1.890 -1.005 -2.351; H 0.199 0.689 -3.593; H -0.562 -0.912 -3.495; H -1.146 0.421 -2.488; H 2.434 -0.319 -3.015; H 2.555 -1.274 -1.528; H 1.687 -1.920 -2.926; C 2.643 0.070 1.224; N 1.340 -0.526 1.411; C 1.273 -1.369 2.574; H 3.426 -0.688 1.081; H 2.934 0.696 2.078; H 2.654 0.721 0.340; H 0.275 -1.800 2.680; H 1.499 -0.811 3.494; H 1.990 -2.200 2.515; C -2.663 -1.676 -0.461; N -1.797 -0.849 0.334; C -2.336 -0.572 1.646; H -3.644 -1.207 -0.619; H -2.843 -2.650 0.015; H -2.220 -1.865 -1.441; H -1.659 0.076 2.220; H -3.300 -0.049 1.592; H -2.484 -1.489 2.233"}}, {"species": "MeN=CH2", "name": "N-methylmethanimine", "formula": "C2H5N", "smiles": "C=NC", "spin": "singlet"}], "run_times": ["search over shapes, conformers and spins, with the learned potential OrbMol-v2, 3 runs (8 to 37 atoms): 23 to 566 s each on 4 vCPUs (AMD EPYC).", "PBE0-D3(BJ) relaxations and vibrations, in the DFT code, 2 runs (29 to 37 atoms): 204 to 608 s each on 16 vCPUs (AMD EPYC).", "single points in four functionals, with PBE0's charges and bond orders, in the DFT code, 3 runs (29 to 37 atoms): 120 to 187 s each on 16 vCPUs (AMD EPYC).", "PBE0-D3(BJ) relaxations and vibrations, in the DFT code (8 atoms): 34 s on 4 vCPUs (AMD EPYC).", "single points in four functionals, with PBE0's charges and bond orders, in the DFT code (8 atoms): 23 s on 4 vCPUs (AMD EPYC).", "PBE0 single points without and with spin–orbit coupling, in the DFT code, 2 runs (37 atoms): 15 s each on 16 vCPUs (AMD EPYC).", "CCSD(T) in a triple-zeta basis, and MP2 in a quadruple-zeta one, in the DFT code (37 atoms): 112 s on one H100.", "PBE0 single points without and with spin–orbit coupling, in the DFT code (29 atoms): 20 s on 8 vCPUs (AMD EPYC).", "CCSD(T) in a triple-zeta basis, and MP2 in a quadruple-zeta one, in the DFT code, 2 runs (29 to 37 atoms): 48 to 92 s each on one H200.", "PBE0 single points without and with spin–orbit coupling, in the DFT code (8 atoms): 4 s on 4 vCPUs (AMD EPYC).", "CCSD(T) in a triple-zeta basis, and MP2 in a quadruple-zeta one, in the DFT code (8 atoms): 6 s on 8 vCPUs (AMD EPYC).", "search for the saddle point, with the learned potential OrbMol-v2 (37 atoms): 1,991 s on 4 vCPUs (AMD EPYC).", "PBE0-D3(BJ) saddle search and vibrations, in the DFT code (37 atoms): 970 s on 16 vCPUs (AMD EPYC)."]}